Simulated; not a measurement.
{"formula": "Ag3PtRh3O8", "space_group": "C2/m", "property": "Bader charges", "method": {"name": "r²SCAN, with Bader's analysis of the density", "program": "our DFT code", "known_error": "In our tests on over 100 crystals, our DFT code's and VASP's mean charges of an element differed by 0.01 e in the median, and by about 0.3 e at most, in perchlorates, where our DFT code's match a calculation with all the electrons."}, "notes": ["A Bader charge is not an oxidation state: in a salt it's usually smaller, and in an alloy it also counts how the atoms share the space.", "Our own script averages the atoms' charges, and gives any maximum of the density on a bond between two like atoms of a non-metal or metalloid to those atoms.", "The values leave out spin–orbit coupling.", "The remaining notes are on the crystal's structure and ground state.", "r²SCAN puts Cu's and Ag's filled d levels too high, so such a compound's gap is typically 0.8 to 1.5 eV too narrow, and can close."], "values": {"mean_charges_e": {"Ag": 0.57, "Pt": 1.57, "Rh": 1.37, "O": -0.92}, "mean_basin_volumes_Å3": {"Ag": 22.1, "Pt": 12.8, "Rh": 12.0, "O": 11.1}}, "structure": {"cell": {"a": 10.671, "b": 6.165, "c": 7.183, "beta": 120.31}, "sites": [["Ag", "2a", 0, 0, 0], ["Ag", "4e", 0.25, 0.25, 0], ["Pt", "2d", 0, 0.5, 0.5], ["Rh", "2c", 0, 0, 0.5], ["Rh", "4f", 0.25, 0.25, 0.5], ["O", "4i", 0.1114, 0, 0.3373], ["O", "4i", 0.3887, 0, 0.6607], ["O", "8j", 0.1372, 0.2518, 0.6609]], "relaxed_in": "r²SCAN", "starting_structure": "a calculated one from the Alexandria database"}, "ground_state": {"method": "r²SCAN", "program": "our DFT code", "energy_above_hull_meV_per_atom": 49, "magnetic_order": "none"}, "run_times": {"this_property": ["Our DFT code, r²SCAN single point with Bader charges (15 atoms, 180 k-points): 30 s on 4 vCPUs (AMD EPYC)."]}}